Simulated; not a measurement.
{"formula": "In2PaBr4Cl2", "space_group": "C2/m", "property": "effective masses", "method": {"name": "r²SCAN+rVV10 without spin–orbit coupling or phonons, as the bare bands' conductivity masses, averaged over each edge's carriers at 300 K", "program": "The DFT code and BoltzTraP2 26.3.1"}, "notes": ["A carrier's mass is the harmonic mean over directions.", "The distance to the next band is the least at one k-point, among the states within 0.1 eV of the edge.", "A density-of-states mass is that of one band with both spins which would hold as many carriers.", "The moments are held in their order, which a real crystal may have lost at 300 K. Another order, even of nearly the same energy, can halve or double a heavy mass.", "Values are capped at 50 mₑ. A heavier mass is only rough, and the interpolation's noise can make it far too light.", "In reality an actinide's 5f bands are much changed by spin–orbit coupling and by correlation, which are left out, so the figures for any edge that is made of them are only a rough guide.", "Coordinates of k are in the reciprocal axes of the conventional cell.", "The remaining notes are on the crystal's structure and ground state.", "Few compounds of Pa have been made, so a missing competing phase is likelier than usual.", "A partly filled 5f shell has several states in r²SCAN, and a calculation can end in one that is up to 0.1 eV per atom above the lowest, with another gap and another ranking of the magnetic orders.", "r²SCAN puts the filled 5f levels of protactinium too high and the empty ones too low, so the real gap may be much wider than r²SCAN's, as it was by 1.5 to 2 eV in our tests of three dioxides.", "With spin–orbit coupling a gap in r²SCAN+rVV10 is usually too narrow, so it needn't be nearer the real one than the gap without.", "r²SCAN+rVV10 can choose the wrong magnetic order, or give one to a crystal that really has none."], "caution": "Some of these results are doubtful; see the notes after them.", "values": {"electron_mass_mₑ": 6.4, "electron_masses_by_direction_mₑ": {"along b": 3.7, "at 13° from a": 7.8, "at 13° from the normal to the ab plane": 14}, "electron_density_of_states_mass_mₑ": 5.0, "effective_density_of_conduction_states_at_300_K_per_cm3": 2.8e+20, "conduction_bottom_at": "zone-boundary point k = (1, 0, 0)", "distance_to_the_next_conduction_band_of_its_spin_eV": 0.02, "distance_to_the_conduction_bottom_of_the_other_spin_eV": 0.4, "hole_mass_mₑ": "over 50", "hole_masses_by_direction_mₑ": {"along b": "over 50", "at 4° from a": "over 50", "at 4° from the normal to the ab plane": "over 50"}, "hole_density_of_states_mass_mₑ": 14, "effective_density_of_valence_states_at_300_K_per_cm3": 1.3e+21, "valence_top_at": "Γ", "distance_to_the_next_valence_band_of_its_spin_eV": 1.84, "distance_to_the_valence_top_of_the_other_spin_eV": 1.88}, "structure": {"cell": {"a": 12.544, "b": 7.614, "c": 6.279, "beta": 96.66}, "sites": [["In", "4i", 0.3161, 0, 0.744], ["Pa", "2a", 0, 0, 0], ["Br", "8j", 0.1148, 0.2591, 0.8031], ["Cl", "4i", 0.1503, 0, 0.3228]], "relaxed_in": "r²SCAN+rVV10", "starting_structure": "a calculated one from the Alexandria database"}, "ground_state": {"method": "r²SCAN+rVV10", "program": "dft", "energy_above_hull_meV_per_atom": 22, "magnetic_order": "ferromagnetic", "kind_of_order_is_decided_in_this_method": false}, "notes_on_the_results": {"notes": ["Holes, whose edge lies at Γ: 61 mₑ along b, 120 at 4° from a and 300 at 4° from the normal to the ab plane, with a harmonic mean of 110. Their density-of-states mass, that of one band with both spins which would hold as many carriers as all their valleys do, is 14.0 mₑ. At the edge's own wavevector, the next band of its spin lies 2.40 eV lower. Among the states within 0.1 eV of the edge, that vertical distance falls to about 1.84 eV. The other spin's edge lies about 1.88 eV lower.", "The gap of these bands, 1.15 eV, is well under HSE06's, 2.95, so their edges may be other states than the real ones, or have other shapes.", "The remaining notes are on the crystal's structure and ground state.", "The crystal's relaxation moved far from the starting structure.", "The ground state's moments on protactinium are the spins alone, without the orbital moments that spin–orbit coupling brings. The real moments on protactinium, and their order, may be quite different, or they may vanish.", "The magnetic order is undecided, since the lowest states are too close to rank with confidence.", "The gap depends on the order: in r²SCAN+rVV10 and on the same k-points, another state, with opposed spins and no net moment, has a gap that is 0.07 eV wider."], "on_the_method": {"known_error": "We have no test on magnets or on bands as narrow as its electrons' and holes', whose masses depend strongly on the functional, and whose real carriers often hop as small polarons."}}, "run_times": {"this_property": ["r²SCAN+rVV10 single point with band energies, 4 runs (9 atoms, 144 k-points, spin-polarised): from 14 s (bands at 57 k-points) to 31 s (bands at 301 k-points) on 16 vCPUs, summing to 91 s.", "BoltzTraP2, band interpolation and Boltzmann transport (9 atoms, 9 bands, 318 irreducible k-points): 6 s on 4 vCPUs (Intel Xeon).", "Together these used 25 vCPU-minutes."]}}